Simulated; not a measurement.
{"formula": "ScTaO4", "space_group": "Pnc2", "property": "refractive index and optical absorption", "method": {"name": "r²SCAN by independent particles, moved to HSE06's gap, without excitons, local fields, phonons or spin–orbit coupling", "program": "dft", "known_error": "In our tests on 54 crystals with direct gaps over 1.2 eV, it missed the refractive index measured below the gap by 3% on average, while Abbe numbers were about a quarter too high, and absorption near the edge was often only half the measured."}, "notes": ["The onsets share the error of HSE06's gap. In our tests on 35 oxides of early transition metals to which it gave over 4 eV, HSE06's gap was always wider than the measured one, mostly an edge of absorption, by 1.0 eV on average.", "The remaining notes are on the crystal's structure and ground state.", "In a wide-gap oxide of Ti, V, Nb, Ta, Mo or W, the gap in r²SCAN is typically 0 to 15% below the measured edge of absorption, by our tests."], "values": {"refractive_index_at_long_wavelengths": 2.1, "electronic_permittivity": 4.4, "refractive_index_at_589_nm": 2.14, "refractive_index_at_589_nm_by_polarisation": {"along a": 2.19, "along b": 2.16, "along c": 2.08}, "birefringence_at_long_wavelengths": 0.095, "birefringence_at_589_nm": 0.102, "abbe_number": 35, "onset_of_direct_absorption_at_1_per_μm_eV": 5.44, "onset_above_band_gap_eV": 0.17, "onset_of_direct_absorption_at_10_per_μm_eV": 5.83, "direct_absorption_at_589_nm_per_μm": 0, "efficiency_of_an_ideal_solar_cell_0.5_μm_thick_by_direct_absorption_percent": 0.0}, "structure": {"cell": {"a": 5.141, "b": 4.781, "c": 5.686}, "sites": [["Sc", "2a", 0, 0, 0], ["Ta", "2b", 0.5, 0, 0.354], ["O", "4c", 0.1862, 0.212, 0.2857], ["O", "4c", 0.342, 0.738, 0.5638]], "relaxed_in": "r²SCAN", "starting_structure": "a calculated one from the Alexandria database"}, "ground_state": {"method": "r²SCAN", "program": "dft", "energy_above_hull_meV_per_atom": 17, "magnetic_order": "none"}, "notes_on_the_results": {"notes": ["Every transition is moved up by 1.12 eV, which makes the least direct gap 5.27 eV, as in HSE06. That is also its band gap.", "The transition across r²SCAN's least direct gap, at Γ, is forbidden or nearly so: its Kane energy 2|p|²/m is under 0.01 eV. The first transition at that point whose mean Kane energy is 1 eV or more lies 0.87 eV higher.", "Some polarisation reaches 1 per μm at 5.37 eV, and at 5.49 eV all of them do, a spread of 0.12 eV. By axis, it is first reached at 5.49 eV along a, 5.37 eV along b and 5.45 eV along c.", "Up to 12 eV, the mean ε₂, smoothed, has peaks of 8.3 at 7.4 eV and 5.0 at 10.6 eV.", "The remaining notes are on the crystal's structure and ground state.", "The crystal lies 17 meV per atom above another structure of this formula, one from the Materials Project in space group P2/c."]}, "run_times": {"this_property": ["HSE06 single point with band energies (12 atoms, 36 k-points, bands at 1 k-point): 12 s on 16 vCPUs (AMD EPYC).", "r²SCAN single point with independent-particle optics, 2 runs (12 atoms, 120 k-points): 16 s (1 k-point for the optics, 40 empty bands) and 1.9 min (53 empty bands) on 4 vCPUs (AMD EPYC).", "Together these used 12 vCPU-minutes."]}}